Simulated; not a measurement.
{"formula": "AgBO2", "space_group": "Cc", "property": "Seebeck coefficient against doping and temperature", "of": {"carriers": "electrons"}, "method": {"name": "Boltzmann equation at a constant relaxation time, on HSE06's bands with spin–orbit coupling, as our own script fitted them to its levels and r²SCAN's", "program": "The DFT code and BoltzTraP2 26.3.1"}, "notes": ["BoltzTraP2 interpolated the bands from 304 k-points that symmetry leaves distinct, and misses further points near the edges by about 1 meV.", "Each mass is that of one parabolic band with as many electrons and the same conductivity or Seebeck coefficient.", "The values without an axis are for grains of all orientations side by side. In so low a symmetry the axes are the conductivity's principal ones, which are found anew at each doping and temperature.", "While one sign of carrier conducts, the coefficient depends on how the relaxation time changes with energy, and not on its length. The second set of values has scattering in proportion to the density of states, which in doped crystals missed measurements by more, nearly always falling short, and sometimes had the wrong sign.", "The highest power factor is sought among the dopings of 10¹⁷ to 10²¹ per cm³ that give the coefficient the carriers' own sign, and leave the Fermi level within 0.5 eV of the gap.", "Doping only moves the Fermi level in the static crystal's bands, which is crude at 10²¹ per cm³. Phonon drag and polarons are left out, and whether the crystal can be so doped or so heated isn't calculated.", "The remaining notes are on the crystal's structure and ground state.", "r²SCAN puts Cu's and Ag's filled d levels too high, so such a compound's gap is typically 0.8 to 1.5 eV too narrow, and can close."], "caution": "Some of these results are doubtful; see the notes after them.", "structure": {"cell": {"a": 4.263, "b": 12.31, "c": 4.413, "beta": 99.51}, "sites": [["Ag", "4a", 0, 0.2405, 0], ["B", "4a", 0.1445, 0.0493, 0.6115], ["O", "4a", 0.0832, 0.0366, 0.2938], ["O", "4a", 0.2612, 0.1445, 0.7315]], "relaxed_in": "r²SCAN", "starting_structure": "a calculated one from the Open Quantum Materials Database"}, "values": {"net_doping_per_cm3": [1e+18, 1e+19, 1e+20, 1e+21], "seebeck_coefficient_microvolt_per_K": {"300 K": [-474, -279, -109, -26], "600 K": [-564, -367, -180, -52], "900 K": [-617, -419, -227, -76]}, "seebeck_coefficient_with_scattering_by_density_of_states_microvolt_per_K": {"300 K": [-424, -233, -78, -13], "600 K": [-516, -320, -139, -28], "900 K": [-568, -370, -182, -42]}, "seebeck_coefficient_by_axis_microvolt_per_K": {"best conducting": {"300 K": [-473, -279, -109, -27], "600 K": [-564, -367, -180, -53], "900 K": [-617, -419, -228, -78]}, "second": {"300 K": [-474, -279, -110, -26], "600 K": [-565, -367, -181, -51], "900 K": [-617, -419, -227, -73]}, "third": {"300 K": [-473, -278, -109, -26], "600 K": [-563, -366, -179, -52], "900 K": [-616, -418, -226, -77]}}, "conductivity_over_relaxation_time_1e18_per_ohm_m_s": {"300 K": [0.034, 0.34, 3.3, 30], "600 K": [0.033, 0.33, 3.3, 30], "900 K": [0.032, 0.32, 3.2, 29]}, "conductivity_over_relaxation_time_by_axis_1e18_per_ohm_m_s": {"best conducting": {"300 K": [0.045, 0.45, 4.4, 40], "600 K": [0.044, 0.44, 4.3, 39], "900 K": [0.043, 0.43, 4.2, 39]}, "second": {"300 K": [0.034, 0.34, 3.4, 31], "600 K": [0.034, 0.34, 3.3, 30], "900 K": [0.033, 0.33, 3.3, 29]}, "third": {"300 K": [0.022, 0.22, 2.2, 19], "600 K": [0.022, 0.22, 2.1, 19], "900 K": [0.021, 0.21, 2.1, 19]}}, "fermi_level_above_the_conduction_band_bottom_eV": {"300 K": [-0.08, -0.01, 0.08, 0.4], "600 K": [-0.21, -0.09, 0.06, 0.39], "900 K": [-0.36, -0.18, 0.02, 0.38]}, "conductivity_mass_in_electron_masses": {"300 K": [0.84, 0.84, 0.85, 0.95], "600 K": [0.85, 0.85, 0.86, 0.95], "900 K": [0.87, 0.87, 0.88, 0.97]}, "seebeck_mass_in_electron_masses": {"300 K": [0.86, 0.86, 0.86, 0.88], "600 K": [0.86, 0.86, 0.87, 0.88], "900 K": [0.87, 0.87, 0.87, 0.88]}, "highest_power_factor_over_relaxation_time_1e10_W_per_m_K2_s": {"300 K": 4.0, "600 K": 11, "900 K": 20}, "doping_at_that_power_factor_per_cm3": {"300 K": 7e+19, "600 K": 2e+20, "900 K": 3e+20}, "seebeck_coefficient_at_that_power_factor_microvolt_per_K": {"300 K": -131, "600 K": -134, "900 K": -137}, "gap_of_these_bands_eV": 2.76}, "ground_state": {"method": "r²SCAN", "program": "dft", "energy_above_hull_meV_per_atom": 63, "magnetic_order": "none"}, "notes_on_the_results": {"notes": ["The bands are r²SCAN's, corrected by a fit to HSE06's own levels at 60 k-points. Near the edges the fit misses a point that is left out of it by about 1 meV, on average.", "The bands have a gap of 2.76 eV, against a gap of 1.68 eV in r²SCAN with spin–orbit coupling.", "Within 0.3 eV of their bottom, the conduction bands have minima at Γ (one valley).", "The remaining notes are on the crystal's structure and ground state.", "Another structure of this formula, one from the Materials Project in space group Pbcn, lies 63 meV per atom below the crystal."], "on_the_method": {"known_error": "In our only tests with gaps over 1 eV in r²SCAN, on three oxides and TiCoSb, whose gaps reach 2.2 eV, it fell short of all 14 measured coefficients, typically by a third."}}, "run_times": {"this_property": ["r²SCAN+SOC single point with band energies, 5 runs (8 atoms, 80 k-points): from 10 s (bands at 22 k-points) to 49 s (bands at 134 k-points) on 16 vCPUs, summing to 1.8 min.", "Gaussian-process model of a hybrid's correction to the bands, 3 runs: 1 s each on 4 vCPUs (Intel Xeon), summing to 3 s.", "HSE06+SOC single point with band energies, 2 runs (8 atoms, 60 k-points, light settings): 62 s (bands at 21 k-points) and 64 s (bands at 17 k-points) on 16 vCPUs (AMD EPYC).", "BoltzTraP2, band interpolation and Boltzmann transport (8 atoms, 4 bands, 304 irreducible k-points): 6 s on 4 vCPUs (Intel Xeon).", "BoltzTraP2, band interpolation and search for valleys (8 atoms, 4 bands, 304 irreducible k-points): 4 s on 4 vCPUs (Intel Xeon).", "Together these used 63 vCPU-minutes."]}}